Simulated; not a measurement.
{"series": "added X (13.0 per nm², or 3/2 for each (1×1) cell of the unreconstructed face), on bare NiAl(110)", "what_changes": "the halogen X", "about": "These values are gathered from the members' own records, and the series may have further members that aren't given here. A pair of members is compared in the methods that have both. The methods disagree on it if two put it in opposite orders, each by more than any stated margin, and it's otherwise too close to tell if one is within that margin. Signs are counted likewise. A percentage is null where the mean size is within the margin. Agreement between methods doesn't show that they're right.", "quantities": [{"quantity": "the mean energy of 1/2 X₂(g) → X(surface), in eV", "methods_and_checks": ["r²SCAN+rVV10, on the lowest structures that a search on learned potentials and DFT's relaxations found. A mean or a change counts from the starting surface. RPBE and rev-vdW-DF2 are single points on the r²SCAN+rVV10 structures and lattice, and of those only rev-vdW-DF2 has dispersion. The cell keeps the untreated lattice, so a modified layer can be strained. Energies have no zero-point, thermal or spin–orbit terms, and none is a barrier. Against measurements, r²SCAN+rVV10 overbound atoms on metals by a mean 12% of their bonds (28% for halogens), where RPBE erred by 5%, and its shifts of levels were off by 38%. Both missed our marks."], "members": [{"member": "F", "note": "Back bonds broken in the cell: 34. Added atoms that lie beneath a neighbour: 0. Atoms other than H, N, O, S and halogens that lie over 1.2 Å from the starting places that they best match: 4 Al (up to 4.6 Å; 4 lifted by over 1.5 Å, and at most 3.7) and 4 Ni (up to 2.7 Å). With so many moved, another matching of the atoms could give far fewer broken and new bonds. New bonds among the surface's own atoms: 18 Ni–Ni and 8 Al–Ni.", "r²SCAN+rVV10": -4.48, "RPBE": -3.86, "rev-vdW-DF2": -4.27}, {"member": "Cl", "note": "Back bonds broken in the cell: 14. Added atoms that lie beneath a neighbour: 4. Atoms other than H, N, O, S and halogens that lie over 1.2 Å from the starting places that they best match: 2 Al (up to 6.7 Å; 2 lifted by over 1.5 Å, and at most 3.7) and 1 Ni (up to 2.3 Å). New bonds among the surface's own atoms: 5 Ni–Ni.", "r²SCAN+rVV10": -2.06, "RPBE": -1.49, "rev-vdW-DF2": -1.88}, {"member": "Br", "note": "Back bonds broken in the cell: 14. Added atoms that lie beneath a neighbour: 5. Atoms other than H, N, O, S and halogens that lie over 1.2 Å from the starting places that they best match: 2 Al (up to 6.3 Å; 2 lifted by over 1.5 Å, and at most 5.9) and 1 Ni (up to 2.4 Å). New bonds among the surface's own atoms: 3 Ni–Ni.", "r²SCAN+rVV10": -1.68, "RPBE": -1.14, "rev-vdW-DF2": -1.51}, {"member": "I", "note": "Back bonds broken in the cell: 14. Added atoms that lie beneath a neighbour: 4. Atoms other than H, N, O, S and halogens that lie over 1.2 Å from the starting places that they best match: 2 Al (up to 7.9 Å; 2 lifted by over 1.5 Å, and at most 6.4) and 1 Ni (up to 2.4 Å). New bonds among the surface's own atoms: 3 Ni–Ni.", "r²SCAN+rVV10": -1.25, "RPBE": -0.68, "rev-vdW-DF2": -1.12}], "agreement": {"margin": 0.03, "all methods": {"on_each_member's_sign": {"agree": 4, "disagree": 0}, "on_each_pair's_order": {"agree": 6, "disagree": 0}}, "RPBE against r²SCAN+rVV10": {"on_each_member's_sign": {"agree": 4, "disagree": 0}, "on_each_pair's_order": {"agree": 6, "disagree": 0}, "mean_difference": 0.575, "mean_absolute_difference_as_percent_of_the_mean_size": 24.3, "mean_absolute_difference_in_changes_between_members_as_percent_of_their_mean_size": 2.4}, "rev-vdW-DF2 against r²SCAN+rVV10": {"on_each_member's_sign": {"agree": 4, "disagree": 0}, "on_each_pair's_order": {"agree": 6, "disagree": 0}, "mean_difference": 0.173, "mean_absolute_difference_as_percent_of_the_mean_size": 7.3, "mean_absolute_difference_in_changes_between_members_as_percent_of_their_mean_size": 2.5}}}, {"quantity": "the change of the work function, in eV", "methods_and_checks": ["r²SCAN+rVV10, on the lowest structures that a search on learned potentials and DFT's relaxations found. A mean or a change counts from the starting surface. RPBE and rev-vdW-DF2 are single points on the r²SCAN+rVV10 structures and lattice, and of those only rev-vdW-DF2 has dispersion. The cell keeps the untreated lattice, so a modified layer can be strained. Energies have no zero-point, thermal or spin–orbit terms, and none is a barrier. Against measurements, r²SCAN+rVV10 overbound atoms on metals by a mean 12% of their bonds (28% for halogens), where RPBE erred by 5%, and its shifts of levels were off by 38%. Both missed our marks. A rebuilt layer's shift of levels depends on the structure that its search ended in, which all the methods share. In 76 such layers a second search moved it by a mean 22% (0.24 eV) in r²SCAN+rVV10, and by up to 2 eV, with a change of sign. It moved 78 plain overlayers' shifts by a mean 4%, and seven of those by 0.05 to 0.5 eV."], "members": [{"member": "F", "r²SCAN+rVV10": -0.39, "RPBE": -0.32, "rev-vdW-DF2": -0.28}, {"member": "Cl", "r²SCAN+rVV10": 1.38, "RPBE": 1.42, "rev-vdW-DF2": 1.39}, {"member": "Br", "r²SCAN+rVV10": 1.34, "RPBE": 1.33, "rev-vdW-DF2": 1.3}, {"member": "I", "r²SCAN+rVV10": 1.14, "RPBE": 1.12, "rev-vdW-DF2": 1.08}], "agreement": {"margin": 0.03, "all methods": {"on_each_member's_sign": {"agree": 4, "disagree": 0}, "on_each_pair's_order": {"agree": 6, "disagree": 0}}, "RPBE against r²SCAN+rVV10": {"on_each_member's_sign": {"agree": 4, "disagree": 0}, "on_each_pair's_order": {"agree": 6, "disagree": 0}, "mean_difference": 0.02, "mean_absolute_difference_as_percent_of_the_mean_size": 3.3, "mean_absolute_difference_in_changes_between_members_as_percent_of_their_mean_size": 5.8}, "rev-vdW-DF2 against r²SCAN+rVV10": {"on_each_member's_sign": {"agree": 4, "disagree": 0}, "on_each_pair's_order": {"agree": 6, "disagree": 0}, "mean_difference": 0.005, "mean_absolute_difference_as_percent_of_the_mean_size": 5.2, "mean_absolute_difference_in_changes_between_members_as_percent_of_their_mean_size": 10.2}}}, {"quantity": "the energy to take off NiX₂(g), in eV", "methods_and_checks": ["r²SCAN+rVV10. Each value is one local removal from the lowest structure that a search found, with ligands from within 5 Å. What stays behind was only relaxed, so a value is an upper bound, and can jump by several eV between members with the atom that was within reach and how well its hole heals. All the methods share those structures, so their agreement doesn't make such a jump a trend in etching. None has been checked against a measurement. RPBE and rev-vdW-DF2 are single points on the r²SCAN+rVV10 structures and lattice, and of those only rev-vdW-DF2 has dispersion. The cell keeps the untreated lattice, so a modified layer can be strained. Energies have no zero-point, thermal or spin–orbit terms, and none is a barrier."], "members": [{"member": "F", "note": "Bonds cut: 3 Ni–Ni, 5 Al–Ni and 4 Al–F. It had none of its 2 ligands, and took 2 from other atoms.", "r²SCAN+rVV10": 7.35, "RPBE": 5.7, "rev-vdW-DF2": 7.22}, {"member": "Cl", "note": "Bonds cut: 2 Al–Cl, 4 Al–Ni, 2 Ni–Ni and 1 Ni–Cl. It had 1 of its 2 ligands, but by the net change it left 1 of those behind, and took 2 from other atoms. Its own record lists a doubt.", "r²SCAN+rVV10": 3.34, "RPBE": 2.11, "rev-vdW-DF2": 3.59}, {"member": "Br", "note": "Bonds cut: 4 Al–Ni, 1 Ni–Ni, 1 Ni–Br and 2 Al–Br. It had 1 of its 2 ligands, but by the net change it left 1 of those behind, and took 2 from other atoms.", "r²SCAN+rVV10": 3.55, "RPBE": 2.89, "rev-vdW-DF2": 3.7}, {"member": "I", "note": "Bonds cut: 1 Ni–Ni, 5 Al–Ni, 1 Al–I and 1 Ni–I. It had 1 of its 2 ligands, and took 1 from other atoms.", "r²SCAN+rVV10": 3.99, "RPBE": 2.32, "rev-vdW-DF2": 4.04}], "agreement": {"margin": 0.03, "all methods": {"on_each_member's_sign": {"agree": 4, "disagree": 0}, "on_each_pair's_order": {"agree": 5, "disagree": 1}}, "RPBE against r²SCAN+rVV10": {"on_each_member's_sign": {"agree": 4, "disagree": 0}, "on_each_pair's_order": {"agree": 5, "disagree": 1}, "mean_difference": -1.3, "mean_absolute_difference_as_percent_of_the_mean_size": 28.6, "mean_absolute_difference_in_changes_between_members_as_percent_of_their_mean_size": 27.7}, "rev-vdW-DF2 against r²SCAN+rVV10": {"on_each_member's_sign": {"agree": 4, "disagree": 0}, "on_each_pair's_order": {"agree": 6, "disagree": 0}, "mean_difference": 0.08, "mean_absolute_difference_as_percent_of_the_mean_size": 3.2, "mean_absolute_difference_in_changes_between_members_as_percent_of_their_mean_size": 9.9}}}, {"quantity": "the energy to take off AlX₃(g), in eV", "methods_and_checks": ["r²SCAN+rVV10. Each value is one local removal from the lowest structure that a search found, with ligands from within 5 Å. What stays behind was only relaxed, so a value is an upper bound, and can jump by several eV between members with the atom that was within reach and how well its hole heals. All the methods share those structures, so their agreement doesn't make such a jump a trend in etching. None has been checked against a measurement. RPBE and rev-vdW-DF2 are single points on the r²SCAN+rVV10 structures and lattice, and of those only rev-vdW-DF2 has dispersion. The cell keeps the untreated lattice, so a modified layer can be strained. Energies have no zero-point, thermal or spin–orbit terms, and none is a barrier."], "members": [{"member": "F", "note": "Bonds cut: 3 Al–Ni and 5 Al–F. It had 3 of its 3 ligands, but by the net change it left 1 of those behind, and took 1 from other atoms.", "r²SCAN+rVV10": 3.67, "RPBE": 1.58, "rev-vdW-DF2": 3.01}, {"member": "Cl", "note": "Bonds cut: 2 Al–Cl. It had 3 of its 3 ligands already. Its own record lists a doubt.", "r²SCAN+rVV10": 1.28, "RPBE": -0.27, "rev-vdW-DF2": 1.16}, {"member": "Br", "note": "Bonds cut: 1 Al–Br. It had 3 of its 3 ligands already.", "r²SCAN+rVV10": 0.84, "RPBE": 0.0, "rev-vdW-DF2": 0.74}, {"member": "I", "note": "Bonds cut: 1 Al–I. It had 3 of its 3 ligands already.", "r²SCAN+rVV10": 0.97, "RPBE": -0.26, "rev-vdW-DF2": 0.87}], "agreement": {"margin": 0.03, "all methods": {"on_each_member's_sign": {"agree": 1, "disagree": 2, "too_close_to_tell": 1}, "on_each_pair's_order": {"agree": 3, "disagree": 2, "too_close_to_tell": 1}}, "RPBE against r²SCAN+rVV10": {"on_each_member's_sign": {"agree": 1, "disagree": 2, "too_close_to_tell": 1}, "on_each_pair's_order": {"agree": 3, "disagree": 2, "too_close_to_tell": 1}, "mean_difference": -1.43, "mean_absolute_difference_as_percent_of_the_mean_size": 84.5, "mean_absolute_difference_in_changes_between_members_as_percent_of_their_mean_size": 46.2}, "rev-vdW-DF2 against r²SCAN+rVV10": {"on_each_member's_sign": {"agree": 4, "disagree": 0}, "on_each_pair's_order": {"agree": 6, "disagree": 0}, "mean_difference": -0.245, "mean_absolute_difference_as_percent_of_the_mean_size": 14.5, "mean_absolute_difference_in_changes_between_members_as_percent_of_their_mean_size": 19.3}}}, {"quantity": "the energy to take off Ni(g), in eV", "methods_and_checks": ["r²SCAN+rVV10. Each value is one local removal from the lowest structure that a search found, with ligands from within 5 Å. What stays behind was only relaxed, so a value is an upper bound, and can jump by several eV between members with the atom that was within reach and how well its hole heals. All the methods share those structures, so their agreement doesn't make such a jump a trend in etching. None has been checked against a measurement. RPBE and rev-vdW-DF2 are single points on the r²SCAN+rVV10 structures and lattice, and of those only rev-vdW-DF2 has dispersion. The cell keeps the untreated lattice, so a modified layer can be strained. Energies have no zero-point, thermal or spin–orbit terms, and none is a barrier."], "members": [{"member": "Cl", "note": "Bonds cut: 5 Al–Ni, 1 Ni–Ni and 1 Ni–Cl. Its own record lists a doubt.", "r²SCAN+rVV10": 5.09, "RPBE": 4.37, "rev-vdW-DF2": 5.18}, {"member": "Br", "note": "Bonds cut: 5 Al–Ni, 1 Ni–Ni and 1 Ni–Br.", "r²SCAN+rVV10": 5.19, "RPBE": 4.44, "rev-vdW-DF2": 5.25}], "agreement": {"margin": 0.03, "all methods": {"on_each_member's_sign": {"agree": 2, "disagree": 0}, "on_each_pair's_order": {"agree": 1, "disagree": 0}}, "RPBE against r²SCAN+rVV10": {"on_each_member's_sign": {"agree": 2, "disagree": 0}, "on_each_pair's_order": {"agree": 1, "disagree": 0}, "mean_difference": -0.735, "mean_absolute_difference_as_percent_of_the_mean_size": 14.3, "mean_absolute_difference_in_changes_between_members_as_percent_of_their_mean_size": 30.0}, "rev-vdW-DF2 against r²SCAN+rVV10": {"on_each_member's_sign": {"agree": 2, "disagree": 0}, "on_each_pair's_order": {"agree": 1, "disagree": 0}, "mean_difference": 0.075, "mean_absolute_difference_as_percent_of_the_mean_size": 1.5, "mean_absolute_difference_in_changes_between_members_as_percent_of_their_mean_size": 30.0}}}]}